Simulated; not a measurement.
{"formula": "CuInSe2", "space_group": "P-4m2", "property": "Seebeck coefficient against doping and temperature", "of": {"carriers": "electrons"}, "method": {"name": "Boltzmann equation at a constant relaxation time, on r²SCAN's bands with spin–orbit coupling and without rVV10", "program": "The DFT code and BoltzTraP2 26.3.1", "known_error": "In our tests on six undoped semimetals at 300 K, it had the wrong sign in four, and missed the measured coefficients by 9 to 177 μV/K. In later tests with the DFT code on ScAs and WSi₂, whose bands overlap by over 1 eV, it had the right signs, and missed their small coefficients by up to 7 μV/K. In our tests on 18 doped crystals with gaps under 1 eV in r²SCAN, it missed 76 measured coefficients by 24 μV/K in the median, and nine in ten by under 100."}, "notes": ["BoltzTraP2 interpolated the bands from 208 k-points that symmetry leaves distinct, and misses further points near the edges by about 2 meV.", "The undoped values hang on the gap, and the coefficient above all on the assumption that electrons and holes have the same relaxation time.", "Each mass is that of one parabolic band with as many electrons and the same conductivity or Seebeck coefficient. Those are of the electrons alone, and count the undoped crystal's own among them.", "The values without an axis are for grains of all orientations side by side.", "While one sign of carrier conducts, the coefficient depends on how the relaxation time changes with energy, and not on its length. The second set of values has scattering in proportion to the density of states, which in doped crystals missed measurements by more, nearly always falling short, and sometimes had the wrong sign.", "Doping only moves the Fermi level in the static crystal's bands, which is crude at 10²¹ per cm³. Phonon drag and polarons are left out, and whether the crystal can be so doped or so heated isn't calculated.", "The remaining notes are on the crystal's structure and ground state.", "r²SCAN+rVV10 puts Cu's and Ag's filled d levels too high, so such a compound's gap is typically 0.6 to 1.1 eV too narrow, and can close."], "caution": "Some of these results are doubtful; see the notes after them.", "values": {"net_doping_per_cm3": [1e+18, 1e+19, 1e+20, 1e+21], "seebeck_coefficient_microvolt_per_K": {"300 K": [-82, -50, null, null], "600 K": [-70, -89, null, null], "900 K": [-59, -83, null, null]}, "seebeck_coefficient_with_scattering_by_density_of_states_microvolt_per_K": {"300 K": [-8, -3, null, null], "600 K": [-19, -8, null, null], "900 K": [-21, -15, null, null]}, "seebeck_coefficient_by_axis_microvolt_per_K": {"a": {"300 K": [-80, -51, null, null], "600 K": [-66, -88, null, null], "900 K": [-53, -81, null, null]}, "c": {"300 K": [-84, -50, null, null], "600 K": [-77, -89, null, null], "900 K": [-70, -88, null, null]}}, "conductivity_over_relaxation_time_1e18_per_ohm_m_s": {"300 K": [0.6, 2.4, null, null], "600 K": [1.5, 2.4, null, null], "900 K": [2.9, 3.4, null, null]}, "conductivity_over_relaxation_time_by_axis_1e18_per_ohm_m_s": {"a": {"300 K": [0.58, 2.3, null, null], "600 K": [1.4, 2.3, null, null], "900 K": [2.8, 3.2, null, null]}, "c": {"300 K": [0.65, 2.6, null, null], "600 K": [1.6, 2.6, null, null], "900 K": [3.0, 3.6, null, null]}}, "undoped_seebeck_coefficient_microvolt_per_K": {"300 K": -70, "600 K": -63, "900 K": -55}, "undoped_seebeck_coefficient_with_scattering_by_density_of_states_microvolt_per_K": {"300 K": -21, "600 K": -21, "900 K": -22}, "undoped_seebeck_coefficient_by_axis_microvolt_per_K": {"a": {"300 K": -67, "600 K": -58, "900 K": -49}, "c": {"300 K": -75, "600 K": -72, "900 K": -67}}, "undoped_conductivity_over_relaxation_time_1e18_per_ohm_m_s": {"300 K": 0.46, "600 K": 1.4, "900 K": 2.8}, "undoped_conductivity_over_relaxation_time_by_axis_1e18_per_ohm_m_s": {"a": {"300 K": 0.44, "600 K": 1.3, "900 K": 2.7}, "c": {"300 K": 0.49, "600 K": 1.5, "900 K": 3.0}}, "undoped_carriers_of_each_sign_per_cm3": {"300 K": 8.8e+17, "600 K": 4.6e+18, "900 K": 1.3e+19}, "fermi_level_above_the_conduction_band_bottom_eV": {"300 K": [0.11, 0.26, null, null], "600 K": [0.17, 0.25, null, null], "900 K": [0.23, 0.27, null, null]}, "conductivity_mass_in_electron_masses": {"300 K": [0.065, 0.12, null, null], "600 K": [0.1, 0.13, null, null], "900 K": [0.15, 0.16, null, null]}, "seebeck_mass_in_electron_masses": {"300 K": [0.042, 0.079, null, null], "600 K": [0.069, 0.085, null, null], "900 K": [0.1, 0.11, null, null]}, "highest_power_factor_over_relaxation_time_1e10_W_per_m_K2_s": {"300 K": 0.62, "600 K": 2.9, "900 K": 7.8}, "doping_at_that_power_factor_per_cm3": {"300 K": 7e+18, "600 K": 6e+19, "900 K": 7e+19}, "seebeck_coefficient_at_that_power_factor_microvolt_per_K": {"300 K": -56, "600 K": -59, "900 K": -93}, "gap_of_these_bands_eV": 0.01}, "structure": {"cell": {"a": 4.104, "c": 5.751}, "sites": [["Cu", "1a", 0, 0, 0], ["In", "1c", 0.5, 0.5, 0.5], ["Se", "2g", 0, 0.5, 0.2197]], "relaxed_in": "r²SCAN+rVV10", "starting_structure": "a calculated one from the Alexandria database"}, "ground_state": {"method": "r²SCAN+rVV10", "program": "dft", "energy_above_hull_meV_per_atom": 0, "magnetic_order": "none"}, "notes_on_the_results": {"notes": ["The undoped crystal's own electrons and holes change the coefficient by 10 μV/K or more up to 10¹⁸ per cm³ at 300 K, up to 10¹⁹ at 600 K and up to 10¹⁹ at 900 K, and the second set's often at heavier doping and lower temperature too. Those values hang on the gap, and on giving electrons and holes the same relaxation time. r²SCAN usually makes a gap too narrow.", "The bands have next to no gap or overlap, against a gap or overlap of under 0.05 eV without spin–orbit coupling. A narrow gap or an overlap can change much with the method, and these results with it.", "Within 0.3 eV of their bottom, the conduction bands have minima at Γ (one valley).", "If the real crystal has a gap, even HSE06 may leave it too narrow or closed, since the structure was relaxed without one, which can move the bonds that set it.", "A null Seebeck coefficient at one doping is where the Fermi level would lie over 0.5 eV beyond the gap, which wasn't calculated.", "The highest power factor is sought among the dopings of 10¹⁷ to 10²¹ per cm³ that give the coefficient the carriers' own sign, and leave the Fermi level within 0.5 eV of the gap. At 600 and 900 K it is still rising at one of those limits. At 300, 600 and 900 K its coefficient is under 100 μV/K in size, so the carriers' own conduction of heat would leave a poor thermoelectric."]}, "run_times": {"this_property": ["r²SCAN single point, 2 runs (4 atoms): 5 s (96 k-points) and 19 s (2,048 k-points) on 4 vCPUs (AMD EPYC).", "r²SCAN single point with band energies, 2 runs (4 atoms, 490 k-points): 8 s (bands at 3 k-points) and 15 s (bands at 205 k-points) on 4 vCPUs (AMD EPYC).", "r²SCAN single point with band energies (4 atoms, 490 k-points, bands at 655 k-points): 10 s on 16 vCPUs (AMD EPYC).", "r²SCAN+SOC single point with band energies, 3 runs (4 atoms, 490 k-points): from 12 s (bands at 50 k-points) to 15 s (bands at 90 k-points) on 16 vCPUs (AMD EPYC), summing to 41 s.", "r²SCAN+SOC single point with band energies (4 atoms, 490 k-points, bands at 12 k-points): 27 s on 4 vCPUs (AMD EPYC).", "BoltzTraP2, band interpolation and Boltzmann transport (4 atoms, 8 bands, 208 irreducible k-points): 13 s on 4 vCPUs (Intel Xeon).", "BoltzTraP2, band interpolation and search for valleys (4 atoms, 8 bands, 208 irreducible k-points): 16 s on 4 vCPUs (Intel Xeon).", "Together these used 20 vCPU-minutes."]}}